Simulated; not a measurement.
{"formula": "ScPd5Se", "space_group": "P4/mmm", "property": "relaxed structure and formation energy", "method": {"name": "r²SCAN", "program": "dft", "known_error": "On alloys and other crystals with few anions or none in our tests, it missed measured formation enthalpies by 0.05 eV per atom and volumes by 1.5% on average. Its competing phases and elements may have used one too. Put on one zero, their energies agreed within 0.13 meV per atom in nine of ten, but about one magnetic run in fifty ended in another state."}, "notes": ["A learned potential took the relaxation's first steps, and DFT finished it. No distortion of lower symmetry was looked for, except any that an order of spins or orbitals brings, so the crystal may be unstable against one.", "The hull is built from a list of measured and predicted phases of these elements, in the same method. Most of those were relaxed by a learned potential and then loosely by DFT, which in a few left the potential's cell as it was.", "In our tests the cohesive energies of 22 transition metals missed by 0.4 eV per atom on average, and a compound carries its elements' errors in proportion.", "The states at the Fermi level are averaged over about 0.1 eV.", "A label such as Pd1 counts that element's sites, in the structure's order.", "Our list of phases has no other structure of this formula, so none was compared."], "structure": {"cell": {"a": 4.028, "c": 7.091}, "sites": [["Sc", "1a", 0, 0, 0], ["Pd", "1c", 0.5, 0.5, 0], ["Pd", "4i", 0, 0.5, 0.2745], ["Se", "1d", 0.5, 0.5, 0.5]], "relaxed_in": "r²SCAN", "before_relaxation": {"source": "a calculated one from the Open Quantum Materials Database", "space_group": "P4/mmm", "cell": {"a": 4.052, "c": 7.108}, "sites": [["Sc", "1a", 0, 0, 0], ["Pd", "1c", 0.5, 0.5, 0], ["Pd", "4i", 0, 0.5, 0.2763], ["Se", "1d", 0.5, 0.5, 0.5]]}}, "values": {"formation_energy_eV_per_atom": -0.621, "energy_above_hull_meV_per_atom": 30, "cohesive_energy_eV_per_atom": 4.49, "band_gap_eV": 0.0, "states_at_fermi_level_per_eV_per_atom": 0.52, "unenhanced_sommerfeld_coefficient_mJ_per_K2_per_mol_of_atoms": 1.23, "density_g_per_cm3": 9.47, "volume_Å3_per_atom": 16.43, "magnetic_order": "none", "dimensions_of_bonding": 3, "is_polar": false, "nearest_neighbours_Å": {"Pd–Se": 2.57, "Pd–Pd": 2.8, "Sc–Pd": 2.8}, "neighbours": {"Sc": "12 Pd (8 at 2.80 and 4 at 2.85 Å) [cuboctahedron]", "Pd1": "8 Pd at 2.80 Å and 4 Sc at 2.85 Å [cuboctahedron]", "Pd2": "2 Se at 2.57 Å, 2 Sc at 2.80 Å and 7 Pd (2 at 2.80, 4 at 2.85 and 1 at 3.20 Å)", "Se": "8 Pd at 2.57 Å [SePd₈ cube]"}, "lowest_mixture_of_other_formulas": [{"formula": "ScPd8", "space_group": "I4/mmm", "share_of_atoms": 0.643, "formation_energy_eV_per_atom": -0.417, "structure_is_from": "Alexandria"}, {"formula": "Pd4Se", "space_group": "P-42_1c", "share_of_atoms": 0.179, "formation_energy_eV_per_atom": -0.174, "structure_is_from": "the Materials Project"}, {"formula": "Sc2Se3", "space_group": "Fddd", "share_of_atoms": 0.179, "formation_energy_eV_per_atom": -1.97, "structure_is_from": "the Materials Project"}], "energy_above_that_mixture_meV_per_atom": 30}, "notes_on_the_results": {"notes": ["The formation energy is relative to hcp Sc (ferromagnetic in r²SCAN, unlike the real metal; the moments lower it by about 40 meV per atom), fcc Pd (ferromagnetic in r²SCAN, unlike the real metal; the moments lower it by about 10 meV per atom) and trigonal Se.", "The relaxed crystal is itself among the listed phases, one from OQMD.", "No lower state came from starting with parallel spins."]}, "run_times": {"relaxation_and_ground_state": ["The learned potential PET-MAD, first guess at the structure, which DFT may not use (7 atoms): 17 s on 4 vCPUs (AMD EPYC).", "r²SCAN single point, 5 runs (7 atoms): from 8 s (294 k-points, light settings) to 16 s (720 k-points) on 4 vCPUs (AMD EPYC), summing to 57 s.", "r²SCAN relaxation (7 atoms, 384 k-points, 7 steps): 18 s on 4 vCPUs (AMD EPYC).", "r²SCAN single point with band energies (7 atoms, 384 k-points, bands at 175 k-points): 22 s on 4 vCPUs (AMD EPYC).", "Together these used 7.6 vCPU-minutes."]}}